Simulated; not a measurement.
{"material": "amorphous SiO₂/largely crystalline HfO₂ with an oxide layer of 50% Be and 50% Mg, at 10.9×10¹⁴ cations/cm²", "family": "thinner and thicker dipole layers between amorphous silica and largely crystalline hafnia", "design": {"dopant": "Be", "codopant": "Mg", "share": 50, "cations": 12}, "added_cations_1e14_per_cm2": {"Be": 5.44, "Mg": 5.44}, "method": "Learned potentials made this structure. NEP89 quenched the two films, and PET-MAD relaxed them, and then, with every mass set to 25 u, melted the middle of the stack at 5000 K, held it at 3200 K for 4.5 ps, cooled it to 1400 K in 9 ps and then to 100 K, and relaxed it. r²SCAN at 500 eV (PAW, Γ point, dipole correction) then relaxed it for up to 12 steps, towards 0.12 eV/Å. Atoms tagged 0 stayed where the potentials put them, and those tagged 2 moved as one body. The undoped stacks' and crystalline oxides' values were calculated beforehand in the DFT code, with the same PAW files. A threshold shift is the vacuum step of a blank, which is the same stack with a layer of HfO₂, less this stack's. The blank's layer has as many cations as this one. What HSE06 adds to the blank is taken from a blank with eight. No cell was tested for whether bonds still join the silica to the hafnia.", "check_against_measurements": "At this dose the method failed its check. With La, Al and Y, mean shifts from the blank were 0.37 V off, where predicting no shift gives 0.29, though the three came out in the measured order. From the stack with no layer, which wasn't the check's zero, they were 0.20 V off. The measured values were interpolated or scaled from other doses, and the other elements and quantities are unchecked at this one. No measured shift was compared for Be. Measured with Mg alone, in other stacks: −0.2 V (Ritzenthaler et al., ICICDT 2015) and −0.5 V (Sato et al., VLSI Symposium 2008), both at unknown doses.", "limits": "There is no silicon channel, gate metal or fixed charge, and the layer was put at the interface by hand. The potentials have no explicit long-range electrostatics. PET-MAD's energies favour large dipoles more than r²SCAN's do, so it probably exaggerates differences between layers. The slab's free faces can set its gap. The melt's height is fixed by an assumed volume for each oxide, which the added thickness mostly repeats.", "note": "This is one small glass. Its step scatters from glass to glass by 0.6 to 1.2 V, depending on the layer, so only the mean of many is a prediction. A state's shares are as the DFT code divides it among the atoms, and another division would give other shares.", "zero_of_the_shifts": "The blank only adds HfO₂ to HfO₂, which should shift nothing, yet its vacuum step lies 0.41 ± 0.05 V from that of the stack with no layer, for an unknown cause. So the zero of these shifts is unsure by about that much, and those from the blank were mostly more negative than the measured ones. This layer's mean shift is negative from the blank and positive from the stack with no layer, so the calculation doesn't show which way it moves a threshold.", "threshold_shift_of_all_cells_V": {"mean": -0.399, "standard_error": 0.084, "cells": 128, "mean_from_the_stack_with_no_layer": 0.011}, "r2SCAN": {"vacuum_step_hafnia_less_silica_eV": -0.335, "slab_gap_eV": 4.382, "highest_filled_state_shares": {"O": 0.95, "Si": 0.0, "Hf": 0.05, "Be": 0.0, "Mg": 0.0}, "lowest_empty_state_shares": {"O": 0.66, "Si": 0.21, "Hf": 0.02, "Be": 0.01, "Mg": 0.1}, "threshold_shift_V": -0.713, "largest_force_left_eV_per_angstrom": 0.119, "dopants": {"Be": {"effective_coordination_number": 3.54, "oxygen_bond_angstrom": 1.624, "share_of_its_oxygens_on_Si": 0.5, "share_of_its_oxygens_on_Hf": 0.61}, "Mg": {"effective_coordination_number": 4.11, "oxygen_bond_angstrom": 2.029, "share_of_its_oxygens_on_Si": 0.7, "share_of_its_oxygens_on_Hf": 0.35}}, "Si_O_Si_bridges": 38, "oxygens_on_one_Si": 21, "O_O_bonds": 0}, "structure_from_the_learned_potentials": {"cell_angstrom": [10.5, 10.5, 28.0], "elements": "O O Si O O Si O O O O Si Si O Si O O Si Si Si O Si O O O Si Si O O O O Si Si O O O O Si O O O O O Si O Si Si O Si O O O O Si O O O O O O O O Si O Si Si Si O O Si O O O O O Hf O O O O O O Hf Hf Hf Hf O Hf Hf O O O O O O O Hf O Hf O O O O O O Hf O Hf Hf O O Hf O Hf O O O O O Hf Hf Hf O O Hf O O O Hf O O O Hf Hf O O Hf O O O O Hf Hf O O Be Mg O Mg Be O O O Mg O Mg O O O O Be Be O O Be Mg Mg Be O", "tags": "100111001101111001110010100101000110100000010100001100010110011111110101211221212111122111112222212112211222112221221111111122221112212212112222111111111111111111111111", "positions_angstrom": [[8.759, 3.614, 13.976], [4.109, 6.675, 7.257], [1.584, 4.051, 7.78], [5.481, 7.141, 11.497], [7.788, 6.166, 13.411], [1.791, 4.999, 10.834], [2.352, 7.379, 5.504], [8.678, 5.124, 7.397], [4.006, 2.206, 9.82], [8.822, 3.24, 9.47], [1.629, 8.667, 6.224], [7.711, 4.59, 13.183], [8.616, 7.065, 10.669], [1.984, 8.734, 9.414], [7.887, 1.1, 14.179], [1.655, 8.47, 7.85], [7.398, 9.168, 8.313], [2.07, 7.908, 15.903], [9.097, 2.014, 13.625], [2.618, 2.42, 14.255], [3.836, 0.393, 6.082], [2.869, 3.189, 7.312], [0.981, 7.812, 17.389], [0.127, 3.354, 7.616], [2.307, 3.772, 13.423], [7.943, 5.652, 6.033], [7.91, 9.407, 5.213], [2.465, 10.306, 9.622], [6.96, 10.434, 7.393], [10.479, 7.365, 12.662], [5.672, 6.67, 7.676], [6.789, 10.482, 5.772], [5.194, 10.15, 5.532], [3.359, 7.877, 9.755], [2.781, 6.194, 11.538], [5.534, 3.272, 6.438], [10.158, 7.157, 11.065], [0.074, 8.82, 5.736], [6.182, 8.06, 8.372], [6.534, 6.389, 6.345], [7.602, 4.289, 5.161], [2.514, 9.981, 5.83], [3.943, 3.288, 6.082], [6.795, 1.884, 10.64], [9.007, 8.393, 5.939], [3.868, 9.176, 13.728], [3.984, 0.674, 7.687], [2.973, 6.073, 6.251], [8.116, 2.613, 7.064], [3.692, 1.853, 5.328], [9.088, 2.028, 11.959], [2.207, 4.461, 9.321], [9.042, 3.619, 7.911], [3.614, 4.779, 5.428], [7.008, 1.477, 5.128], [1.926, 3.707, 11.808], [8.846, 6.849, 5.386], [0.695, 8.244, 10.275], [7.844, 4.289, 11.541], [8.65, 8.45, 7.537], [5.913, 5.393, 8.645], [3.829, 0.66, 9.304], [4.692, 2.178, 12.515], [8.146, 2.797, 10.882], [4.973, 3.822, 12.616], [3.92, 7.453, 11.221], [0.346, 5.661, 10.7], [5.159, 4.385, 11.133], [7.038, 2.917, 5.898], [7.632, 9.828, 9.742], [1.665, 5.462, 7.002], [3.757, 4.524, 13.44], [0.379, 5.997, 22.866], [6.846, 5.091, 16.675], [2.559, 4.358, 18.609], [8.019, 7.738, 20.857], [5.298, 0.743, 21.052], [1.189, 4.725, 14.02], [8.063, 2.486, 22.812], [1.386, 5.998, 19.029], [0.373, 2.497, 22.871], [1.617, 0.912, 15.327], [2.527, 7.848, 18.817], [10.312, 6.088, 17.661], [5.215, 6.064, 17.491], [0.372, 9.5, 22.872], [6.771, 4.237, 22.439], [7.594, 7.745, 18.809], [9.186, 9.656, 19.224], [3.049, 1.221, 16.876], [3.257, 0.134, 14.061], [5.946, 7.96, 17.517], [8.019, 4.235, 20.854], [8.063, 9.483, 22.818], [5.298, 4.242, 21.049], [1.521, 7.748, 22.443], [0.048, 0.745, 21.055], [2.305, 1.006, 18.778], [2.769, 7.754, 20.856], [3.907, 2.346, 19.12], [8.409, 0.062, 16.897], [8.019, 0.734, 20.859], [5.298, 7.746, 21.051], [9.055, 4.163, 17.353], [4.879, 2.156, 17.064], [0.046, 7.747, 21.056], [4.183, 2.493, 21.338], [6.769, 7.738, 22.442], [6.564, 2.545, 18.26], [5.835, 0.238, 17.321], [1.519, 0.747, 22.446], [8.068, 5.982, 22.812], [9.434, 2.492, 21.341], [8.958, 2.381, 19.199], [5.622, 2.491, 22.866], [2.814, 9.499, 22.817], [1.116, 6.795, 15.22], [1.359, 2.745, 18.964], [7.663, 4.171, 18.768], [7.01, 10.282, 15.321], [10.266, 9.553, 17.542], [5.081, 0.155, 10.266], [3.512, 8.681, 12.207], [7.592, 0.687, 18.697], [2.77, 4.246, 20.853], [2.82, 5.998, 22.807], [2.817, 2.501, 22.815], [9.436, 5.992, 21.34], [1.387, 9.67, 18.878], [0.506, 1.013, 17.113], [1.108, 4.567, 16.9], [9.432, 9.494, 21.344], [6.768, 0.738, 22.443], [3.916, 6.077, 19.145], [5.626, 5.991, 22.863], [4.186, 5.994, 21.335], [9.014, 7.803, 17.379], [0.048, 4.242, 21.055], [9.078, 5.969, 19.238], [3.987, 9.374, 19.078], [1.524, 4.245, 22.441], [4.182, 9.495, 21.342], [5.621, 9.491, 22.87], [2.769, 0.752, 20.86], [6.641, 0.355, 10.164], [6.675, 7.812, 13.192], [7.935, 8.715, 14.547], [4.492, 4.064, 9.371], [5.076, 1.754, 11.0], [6.245, 4.061, 13.574], [3.32, 7.423, 16.926], [6.648, 9.5, 19.307], [10.336, 2.769, 17.764], [9.521, 5.734, 15.626], [1.725, 6.726, 13.356], [3.059, 7.988, 14.5], [1.358, 9.439, 15.73], [6.532, 5.923, 19.043], [5.21, 1.653, 15.177], [0.659, 5.23, 15.398], [5.411, 9.405, 18.265], [5.459, 9.191, 14.034], [0.0, 1.539, 14.276], [4.145, 1.568, 13.994], [6.898, 6.006, 10.492], [9.284, 7.224, 14.299], [8.319, 4.918, 16.185], [4.13, 4.22, 17.221]]}, "structure_after_r2SCAN": {"cell_angstrom": [10.5, 10.5, 28.0], "elements": "O O Si O O Si O O O O Si Si O Si O O Si Si Si O Si O O O Si Si O O O O Si Si O O O O Si O O O O O Si O Si Si O Si O O O O Si O O O O O O O O Si O Si Si Si O O Si O O O O O Hf O O O O O O Hf Hf Hf Hf O Hf Hf O O O O O O O Hf O Hf O O O O O O Hf O Hf Hf O O Hf O Hf O O O O O Hf Hf Hf O O Hf O O O Hf O O O Hf Hf O O Hf O O O O Hf Hf O O Be Mg O Mg Be O O O Mg O Mg O O O O Be Be O O Be Mg Mg Be O", "tags": "100111001101111001110010100101000110100000010100001100010110011111110101211221212111122111112222212112211222112221221111111122221112212212112222111111111111111111111111", "positions_angstrom": [[8.446, 3.669, 13.87], [4.109, 6.675, 7.257], [1.584, 4.051, 7.78], [5.312, 7.167, 11.467], [7.526, 6.243, 13.198], [1.662, 5.03, 10.753], [2.352, 7.379, 5.504], [8.678, 5.124, 7.397], [3.896, 2.214, 9.77], [8.775, 3.254, 9.453], [1.629, 8.667, 6.224], [7.436, 4.659, 13.056], [8.497, 7.096, 10.377], [1.91, 8.756, 9.403], [7.52, 1.168, 14.009], [1.655, 8.47, 7.85], [7.398, 9.168, 8.313], [1.614, 7.918, 15.699], [8.766, 2.066, 13.533], [2.303, 2.413, 14.113], [3.836, 0.393, 6.082], [2.869, 3.189, 7.312], [0.52, 7.826, 17.154], [0.127, 3.354, 7.616], [2.019, 3.787, 13.329], [7.943, 5.652, 6.033], [7.91, 9.407, 5.213], [2.382, 10.323, 9.601], [6.96, 10.434, 7.393], [10.201, 7.379, 12.483], [5.672, 6.67, 7.676], [6.789, 10.482, 5.772], [5.194, 10.15, 5.532], [3.26, 7.853, 9.693], [2.603, 6.221, 11.501], [5.534, 3.272, 6.438], [9.998, 7.187, 10.88], [0.074, 8.82, 5.736], [6.182, 8.06, 8.372], [6.534, 6.389, 6.345], [7.602, 4.289, 5.161], [2.514, 9.981, 5.83], [3.943, 3.288, 6.082], [6.632, 1.945, 10.524], [9.007, 8.393, 5.939], [3.525, 9.18, 13.616], [3.984, 0.674, 7.687], [2.973, 6.073, 6.251], [8.116, 2.613, 7.064], [3.692, 1.853, 5.328], [8.879, 2.071, 11.885], [2.188, 4.483, 9.29], [9.042, 3.619, 7.911], [3.614, 4.779, 5.428], [7.008, 1.477, 5.128], [1.713, 3.723, 11.703], [8.846, 6.849, 5.386], [0.585, 8.294, 10.203], [7.599, 4.329, 11.426], [8.65, 8.45, 7.537], [5.913, 5.393, 8.645], [3.748, 0.663, 9.29], [4.47, 2.206, 12.432], [7.977, 2.848, 10.799], [4.7, 3.856, 12.561], [3.758, 7.451, 11.175], [0.234, 5.703, 10.527], [4.883, 4.444, 11.095], [7.038, 2.917, 5.898], [7.568, 9.871, 9.736], [1.665, 5.462, 7.002], [3.479, 4.517, 13.415], [-0.146, 5.997, 22.632], [6.429, 5.117, 16.47], [2.065, 4.378, 18.369], [7.494, 7.738, 20.623], [4.774, 0.743, 20.818], [0.874, 4.743, 13.862], [7.539, 2.486, 22.578], [0.877, 6.01, 18.823], [-0.151, 2.497, 22.637], [1.263, 0.9, 15.156], [2.049, 7.856, 18.593], [9.836, 6.102, 17.458], [4.745, 6.051, 17.266], [-0.153, 9.499, 22.639], [6.246, 4.237, 22.205], [7.098, 7.736, 18.576], [8.691, 9.663, 18.996], [2.638, 1.189, 16.68], [2.911, 0.14, 13.895], [5.472, 7.958, 17.278], [7.494, 4.235, 20.62], [7.539, 9.483, 22.584], [4.774, 4.242, 20.815], [0.996, 7.748, 22.21], [-0.476, 0.745, 20.821], [1.807, 1.008, 18.557], [2.244, 7.754, 20.623], [3.417, 2.34, 18.893], [7.98, 0.13, 16.707], [7.494, 0.734, 20.625], [4.774, 7.746, 20.817], [8.628, 4.156, 17.142], [4.429, 2.184, 16.891], [-0.478, 7.747, 20.823], [3.658, 2.493, 21.104], [6.245, 7.738, 22.208], [6.082, 2.559, 18.071], [5.395, 0.239, 17.132], [0.994, 0.747, 22.213], [7.544, 5.982, 22.578], [8.91, 2.492, 21.107], [8.467, 2.376, 18.974], [5.098, 2.491, 22.632], [2.29, 9.499, 22.583], [0.64, 6.848, 14.978], [0.876, 2.762, 18.728], [7.195, 4.187, 18.536], [6.606, 10.363, 15.164], [9.798, 9.564, 17.346], [4.988, 0.164, 10.262], [3.301, 8.719, 12.072], [7.096, 0.687, 18.503], [2.245, 4.245, 20.619], [2.295, 5.998, 22.573], [2.292, 2.5, 22.581], [8.912, 5.991, 21.106], [0.895, 9.658, 18.686], [0.106, 0.99, 16.94], [0.694, 4.622, 16.671], [8.908, 9.494, 21.11], [6.243, 0.738, 22.21], [3.412, 6.075, 18.906], [5.101, 5.991, 22.629], [3.662, 5.994, 21.101], [8.553, 7.814, 17.167], [-0.476, 4.242, 20.821], [8.557, 5.968, 18.998], [3.505, 9.37, 18.835], [0.999, 4.245, 22.208], [3.657, 9.495, 21.108], [5.096, 9.49, 22.636], [2.245, 0.752, 20.626], [6.541, 0.381, 10.125], [6.365, 7.863, 13.143], [7.614, 8.808, 14.397], [4.412, 4.074, 9.311], [4.943, 1.788, 10.954], [5.976, 4.158, 13.493], [2.848, 7.399, 16.707], [6.158, 9.478, 19.093], [9.846, 2.718, 17.55], [9.097, 5.744, 15.424], [1.406, 6.727, 13.196], [2.652, 7.994, 14.312], [0.945, 9.447, 15.497], [6.016, 5.911, 18.832], [4.874, 1.634, 15.021], [0.241, 5.258, 15.204], [4.94, 9.399, 18.043], [5.095, 9.177, 13.996], [-0.354, 1.605, 14.205], [3.809, 1.564, 13.855], [6.792, 6.096, 10.441], [9.005, 7.308, 14.143], [7.9, 4.919, 15.985], [3.672, 4.213, 16.998]]}, "run_times": ["melt and quench of 2 cells with the learned potential PET-MAD, 64 runs (168 atoms): 2,767 to 6,503 s each on 4 vCPUs (AMD EPYC, Intel Xeon).", "r²SCAN relaxation, 128 runs (168 atoms): 121 to 727 s each on 16 vCPUs (AMD EPYC, Intel Xeon).", "HSE06 single point, 4 runs (168 atoms): 395 to 955 s each on 16 vCPUs (AMD EPYC, Intel Xeon)."]}